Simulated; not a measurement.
{"subject": "A step of wet etching: the Ge–Si bond of GeH(SiH₃)₂–SiH₃, attacked in water by NH₂O⁻, with 3 further water molecules", "context": "The cluster is a free molecule that stands for one site of SiGe, with no lattice to hold it. The etchant is met in alkalis with hydroxylamine. Clusters and etchants are crossed systematically, so this needn't be a workable etch, and one step's rate isn't a film's etch rate.", "cluster_smiles": "[SiH3][GeH:1]([SiH3])[SiH3:2]", "etchant_smiles": "[O-:3]N", "numbered_atoms": "1 is the centre, 2 leaves it, and 3 or an atom like it attacks. Protons on N, O, S and halogens are free to move, so the names are of the starting forms.", "total_charge": -1, "method": {"search": "A learned potential (OrbMol-v2), with a correction for the solvent that we fitted to DFT, searched at random for the complexes, intermediates and saddles, with protons passing directly or by way of the other molecules. It kept only paths on which the named etchant breaks the named bond, though a water may bind the centre too, and which leave the cluster's other bonds whole. So an attack by another of the molecules, on another bond or on a capping group may be faster. Most of that search ran on a quicker network that we taught to copy the potential, which then refined the lowest. All structures are closed shells, so no path by way of radicals, or of the solid's own electrons and holes, was searched.", "structures_and_vibrations": "B3LYP-D4 in PySCF, in a C-PCM continuum of water with SMD's radii (but at least 2 Å for metals), then converged the lowest candidates, followed each saddle downhill to both its ends by relaxations in short steps, and gave the vibrations, by differences of its forces. Its basis is def2-SVP on H to F, and def2-TZVP on heavier atoms without the main groups' f functions, with diffuse functions on N, chalcogens and halogens. Every structure, vibration and energy here is from DFT or beyond. ", "energies": "Final energies are single points by PySCF, in the def2-TZVPD basis with density fitting, in SMD's continuum of water at 25 °C, with SMD18's radii for Br and I and at least 2 Å for each metal. Elements past Kr have def2's scalar-relativistic core potentials, and there is no other relativity, no spin–orbit coupling and no counterpoise correction. The second continuum is C-PCM, with 1.2 times the van der Waals radii (1.32 Å for H, and at least 2.4 Å for metals) and no surface tensions. The values in a vacuum are on the same structures. There most ions with two or more negative charges don't bind their last electrons, which only the basis holds in. CCSD(T) is a composite estimate of its basis limit in a vacuum, with ωB97M-V's solvation energy added: Hartree–Fock in quadruple zeta, MP2's correlation extrapolated from triple and quadruple zeta (both by PySCF), and Psi4's DLPNO-CCSD(T) less its local MP2 in triple zeta, with its normal cut-offs, but for a tight one on pairs and looser ones on triples. The bases are jun-cc-pV(n+d)Z for H, B to F and Al to Cl, cc-pwCVnZ for the d block, and aug-cc-pwCVnZ less its highest diffuse shell for the heavier p block, with core potentials from Cu on. The d block's outer cores and the heavier p block's d shells are correlated, and other cores are frozen. On 14 small reactions of ours, the local approximation was 0.014 eV (0.6% of their mean size) from canonical CCSD(T) on average, and at most 0.04 eV (3%), and bound every complex a little too weakly.", "charges_and_bond_orders": "Charges, Wiberg's bond orders (both in intrinsic atomic orbitals) and frontier levels are ωB97M-V's in SMD. Atoms are numbered by their lines in that point's own structure, and angles are in degrees.", "free_energies": "A free energy adds to each method's energy the zero-point and thermal terms of a rigid rotor and harmonic oscillator, with Grimme's free-rotor entropy for soft modes, at 1 mol/L. Each state is the lowest arrangement that was found for it, with no symmetry number or entropy of conformers, so values are for one bond. Changes of conformer and of hydrogen bonds, the moves of protons away from an intermediate's centre or within the reactants' and products' complexes, and a metal's uptake of water are all taken to be fast.", "barriers_and_rates": "The barrier is the largest rise in free energy along the path, from the separate reactants, their complex, or any intermediate that is reached before that rise's top. B3LYP-D4, with estimated thermal terms, judges which minima off the path are so reached. But where such a minimum seemed deep enough to raise the barrier, and its way in lay within about 30 kJ/mol of that top, ωB97M-V at 25 °C settles it for all methods. Every method's barrier is along the path that is lowest by ωB97M-V, which needn't be its own lowest. Rates are Eyring's, with no tunnelling or recrossing. The continuum is that of pure water at 25 °C at every temperature, which is a rough stand-in for a hot or concentrated bath, and its own entropy is counted in the energy. Bringing molecules together costs a gas's entropy here, so a barrier from the separate reactants probably grows too fast with temperature, by roughly 15 kJ/mol in 100 K, and these rates give no reliable activation energy."}, "known_errors": "These calculations missed their check against measurements, in every method. On 31 measured rates of molecules in water, ωB97M-V's barriers are 13 kJ/mol (17%) off on average, which is over a hundredfold in rate. It orders 49 of 53 clearly different pairs of molecules' rates rightly, but its differences are about as far off as the measured ones are large. Against 19 etch rates of Si, Ge and their compounds, each taken as one site's barrier, it's 27 kJ/mol (30%) off, and orders only 16 of 21 clear pairs rightly, so it doesn't predict selectivities. Its 22 activation energies are 30 kJ/mol (51%) too low on average. No molecule tested an oxidation, fluoride's attack on Si, or any bond of Si or Ge but Si–O, and nothing tested HfO₂, ZrO₂, a low-k film or any III–V compound but AlN. For bonds of Ge, ωB97M-V rightly makes SiGe slower than Si in TMAH, but with a barrier 40 kJ/mol (46%) too high. That of Ge in H₂O₂ is 57 (83%) too high, which wrongly makes it slower than Si there, though it really etches far faster. In our own tests, three new searches in place of the one, with an earlier and less thorough way of following them up, moved 102 barriers by 4 kJ/mol (6%) on average, 13 of them by over 10, and by at most 26. Converging and vibrating the structures again in a triple-zeta basis on every atom moved 21 smaller cases' barriers by 1.2 kJ/mol (1.4%) on average, and by at most 4. The forces leave out the grid's response. Adding it, on a finer grid, moved 34 structures' free energies by 0.3 kJ/mol on average (0.4% of a typical barrier), and by at most 3.", "separate_reactants": {"about": "The zero of every level is the cluster alone at 1 mol/L, and the etchant together with its waters at 1 mol/L, each in the continuum. The etchant's waters are arranged as in a further search, for forms with fewer hydrogen bonds, whose softer vibrations lower the free energy. ", "cluster": {"centre": "Ge2", "centre's_charge": -0.13, "centre's_neighbours": [{"atoms": "Ge2–Si4", "group": "SiH₃, which leaves", "length_ang": 2.391, "bond_order": 0.99, "charge": 0.45}, {"atoms": "Ge2–Si1", "group": "SiH₃", "length_ang": 2.391, "bond_order": 0.99, "charge": 0.45, "angle_from_the_leaving_atom": 110}, {"atoms": "Ge2–Si3", "group": "SiH₃", "length_ang": 2.391, "bond_order": 0.99, "charge": 0.45, "angle_from_the_leaving_atom": 110}, {"atoms": "Ge2–H8", "group": "H", "length_ang": 1.547, "bond_order": 0.97, "charge": -0.05, "angle_from_the_leaving_atom": 108}], "highest_filled_eV": -9.609, "lowest_empty_eV": 1.008}, "etchant_with_its_waters": {"molecules": "H₂NO⁻ + 3 H₂O", "highest_filled_eV": -8.154, "imaginary_modes_counted_as_real_per_cm": ["20i"]}}, "mechanism": "direct: no adduct of the new group was found to lie on the path", "lowest_path_found": [{"point": "the reactants' complex", "molecules": "GeSi₃H₁₀ + H₂NO⁻ + 3 H₂O", "free_energy_at_25_C_kJ_per_mol": {"ωB97M-V": 35.5, "PBE0-D3(BJ)": 38.9, "r²SCAN-D4": 35.2, "LC-ωPBE-D3(BJ)": 39.5, "ωB97M-V in C-PCM": 41.5}, "energy_without_thermal_terms_by_ωB97M-V_kJ_per_mol": -37.2, "centre": "Ge2", "centre's_charge": -0.11, "centre's_neighbours": [{"atoms": "Ge2–Si4", "group": "SiH₃, which leaves", "length_ang": 2.384, "bond_order": 0.99, "charge": 0.46}, {"atoms": "Ge2–Si1", "group": "SiH₃", "length_ang": 2.381, "bond_order": 0.99, "charge": 0.46, "angle_from_the_leaving_atom": 111}, {"atoms": "Ge2–Si3", "group": "SiH₃", "length_ang": 2.39, "bond_order": 1.0, "charge": 0.44, "angle_from_the_leaving_atom": 112}, {"atoms": "Ge2–H13", "group": "H", "length_ang": 1.558, "bond_order": 0.94, "charge": -0.09, "angle_from_the_leaving_atom": 108}]}, {"point": "held point 1", "what": "No lower saddle was found for this part, in which Ge2–O5 forms and Ge2–Si4 breaks. In its place this is the structure relaxed with Ge2–Si4 held apart, from which DFT falls to the bonded side when it's let go.", "force_left_on_that_bond_eV_per_ang": 0.15, "free_energy_at_25_C_kJ_per_mol": {"ωB97M-V": 119.3, "PBE0-D3(BJ)": 126.4, "r²SCAN-D4": 128.4, "LC-ωPBE-D3(BJ)": 136.9, "ωB97M-V in C-PCM": 117.3}, "energy_without_thermal_terms_by_ωB97M-V_kJ_per_mol": 54.3, "note": "By ωB97M-V, with the thermal terms, it lies under a neighbouring minimum, and so is no barrier from that side.", "centre": "Ge2", "centre's_charge": 0.45, "centre's_neighbours": [{"atoms": "Ge2–Si4", "group": "SiH₃, which leaves", "length_ang": 3.905, "bond_order": 0.06, "charge": -0.29}, {"atoms": "Ge2–Si1", "group": "SiH₃", "length_ang": 2.397, "bond_order": 0.97, "charge": 0.41, "angle_from_the_leaving_atom": 73}, {"atoms": "Ge2–Si3", "group": "SiH₃", "length_ang": 2.393, "bond_order": 0.97, "charge": 0.43, "angle_from_the_leaving_atom": 67}, {"atoms": "Ge2–O5", "group": "O(N)", "length_ang": 1.876, "bond_order": 0.66, "charge": -0.63, "hydrogen_bonds_accepted": 0, "angle_from_the_leaving_atom": 164}, {"atoms": "Ge2–H13", "group": "H", "length_ang": 1.541, "bond_order": 0.94, "charge": -0.08, "angle_from_the_leaving_atom": 92}]}, {"point": "intermediate 1", "what": "an intermediate with the bond broken and a new group on the centre", "molecules": "GeSi₂H₉NO + SiH₃⁻ + 3 H₂O", "free_energy_at_25_C_kJ_per_mol": {"ωB97M-V": 119.6, "PBE0-D3(BJ)": 130.4, "r²SCAN-D4": 131.2, "LC-ωPBE-D3(BJ)": 140.2, "ωB97M-V in C-PCM": 118.9}, "energy_without_thermal_terms_by_ωB97M-V_kJ_per_mol": 52.6, "centre": "Ge2", "centre's_charge": 0.46, "centre's_neighbours": [{"atoms": "Ge2–Si4", "group": "SiH₃, which leaves", "length_ang": 4.285, "bond_order": 0, "charge": -0.31}, {"atoms": "Ge2–Si1", "group": "SiH₃", "length_ang": 2.4, "bond_order": 0.96, "charge": 0.42, "angle_from_the_leaving_atom": 62}, {"atoms": "Ge2–Si3", "group": "SiH₃", "length_ang": 2.4, "bond_order": 0.97, "charge": 0.43, "angle_from_the_leaving_atom": 66}, {"atoms": "Ge2–O5", "group": "O(N)", "length_ang": 1.87, "bond_order": 0.66, "charge": -0.56, "hydrogen_bonds_accepted": 2, "angle_from_the_leaving_atom": 95}, {"atoms": "Ge2–H13", "group": "H", "length_ang": 1.549, "bond_order": 0.94, "charge": -0.08, "angle_from_the_leaving_atom": 162}]}, {"point": "saddle 1", "what": "Between the two ends of its descents, Ge2–O9 forms and H26 moves from O9 to Si4.", "unstable_mode_per_cm": "1258i", "that_mode_mostly_changes": ["O9–H26", "Si4–H26"], "free_energy_at_25_C_kJ_per_mol": {"ωB97M-V": 140.5, "PBE0-D3(BJ)": 148.4, "r²SCAN-D4": 136.7, "LC-ωPBE-D3(BJ)": 155.8, "ωB97M-V in C-PCM": 134.7}, "energy_without_thermal_terms_by_ωB97M-V_kJ_per_mol": 85.4, "centre": "Ge2", "centre's_charge": 0.47, "centre's_neighbours": [{"atoms": "Ge2–Si4", "group": "SiH₃, which leaves", "length_ang": 4.403, "bond_order": 0, "charge": 0.03}, {"atoms": "Ge2–Si1", "group": "SiH₃", "length_ang": 2.388, "bond_order": 0.97, "charge": 0.41, "angle_from_the_leaving_atom": 122}, {"atoms": "Ge2–Si3", "group": "SiH₃", "length_ang": 2.391, "bond_order": 0.97, "charge": 0.42, "angle_from_the_leaving_atom": 63}, {"atoms": "Ge2–O5", "group": "O(N)", "length_ang": 1.93, "bond_order": 0.56, "charge": -0.67, "hydrogen_bonds_accepted": 0, "angle_from_the_leaving_atom": 138}, {"atoms": "Ge2–O9", "group": "OH₂", "length_ang": 2.442, "bond_order": 0.2, "charge": -0.84, "hydrogen_bonds_accepted": 1, "angle_from_the_leaving_atom": 43}, {"atoms": "Ge2–H13", "group": "H", "length_ang": 1.535, "bond_order": 0.93, "charge": -0.09, "angle_from_the_leaving_atom": 65}], "other_changing_bonds": [{"atoms": "Si4–H26", "length_ang": 1.812, "bond_order": 0.59}, {"atoms": "O9–H26", "length_ang": 1.279, "bond_order": 0.36}]}, {"point": "the products' complex", "molecules": "GeSi₂H₁₀NO₂⁻ + SiH₄ + 2 H₂O", "free_energy_at_25_C_kJ_per_mol": {"ωB97M-V": 42.6, "PBE0-D3(BJ)": 65.5, "r²SCAN-D4": 51.1, "LC-ωPBE-D3(BJ)": 58.2, "ωB97M-V in C-PCM": 47.6}, "energy_without_thermal_terms_by_ωB97M-V_kJ_per_mol": -23.4, "centre": "Ge2", "centre's_charge": 0.51, "centre's_neighbours": [{"atoms": "Ge2–Si4", "group": "SiH₄, which leaves", "length_ang": 4.256, "bond_order": 0, "charge": 0.58}, {"atoms": "Ge2–Si1", "group": "SiH₃", "length_ang": 2.397, "bond_order": 0.96, "charge": 0.38}, {"atoms": "Ge2–Si3", "group": "SiH₃", "length_ang": 2.395, "bond_order": 0.95, "charge": 0.39}, {"atoms": "Ge2–O5", "group": "O(N)", "length_ang": 2.093, "bond_order": 0.39, "charge": -0.61, "hydrogen_bonds_accepted": 1}, {"atoms": "Ge2–O9", "group": "OH", "length_ang": 2.014, "bond_order": 0.47, "charge": -0.99, "hydrogen_bonds_accepted": 0}, {"atoms": "Ge2–H13", "group": "H", "length_ang": 1.55, "bond_order": 0.92, "charge": -0.12}]}], "barrier": {"at_25_C_kJ_per_mol": {"ωB97M-V": 140.5, "PBE0-D3(BJ)": 148.4, "r²SCAN-D4": 136.7, "LC-ωPBE-D3(BJ)": 155.8, "ωB97M-V in C-PCM": 134.7}, "range_over_the_methods_kJ_per_mol": 21.1, "that_range_as_percent_of_ωB97M-V's_barrier": 15, "by_ωB97M-V_it_runs": "from the separate reactants to saddle 1", "its_parts_by_ωB97M-V_kJ_per_mol": {"energy_in_a_vacuum": 28.1, "the_continuum": 57.4, "zero_point_energy": -3.2, "thermal_enthalpy": -1.8, "minus_T_times_entropy": 60.1}, "the_same_rise_by_the_structures'_B3LYP-D4_kJ_per_mol": 148.6}, "rates": [{"celsius": 25, "barrier_by_ωB97M-V_kJ_per_mol": 140.5, "log10_of_the_rate_per_second_with_1_mol_per_L_of_etchant": {"ωB97M-V": -11.8, "PBE0-D3(BJ)": -13.2, "r²SCAN-D4": -11.2, "LC-ωPBE-D3(BJ)": -14.5, "ωB97M-V in C-PCM": -10.8}, "log10_of_the_dilute_rate_constant_from_the_separate_reactants_by_ωB97M-V_L_per_mol_s": -11.8}, {"celsius": 80, "barrier_by_ωB97M-V_kJ_per_mol": 151.0, "log10_of_the_rate_per_second_with_1_mol_per_L_of_etchant": {"ωB97M-V": -9.5, "PBE0-D3(BJ)": -10.6, "r²SCAN-D4": -8.9, "LC-ωPBE-D3(BJ)": -11.7, "ωB97M-V in C-PCM": -8.6}}], "another_path": {"mechanism": "direct: no adduct of the new group was found to lie on the path", "points": ["the reactants' complex", {"point": "saddle 2", "what": "Between the two ends of its descents, Ge2–O5 forms, Ge2–Si4 breaks, H24 moves from O8 to O9 and H26 moves from O9 to Si4.", "unstable_mode_per_cm": "1478i", "that_mode_mostly_changes": ["O9–H26", "Si4–H26"], "free_energy_at_25_C_kJ_per_mol": {"ωB97M-V": 145.9, "PBE0-D3(BJ)": 149.7, "r²SCAN-D4": 142.7, "LC-ωPBE-D3(BJ)": 155.9, "ωB97M-V in C-PCM": 149.9}, "energy_without_thermal_terms_by_ωB97M-V_kJ_per_mol": 92.3, "centre": "Ge2", "centre's_charge": 0.47, "centre's_neighbours": [{"atoms": "Ge2–Si4", "group": "SiH₄, which leaves", "length_ang": 4.044, "bond_order": 0, "charge": 0.08}, {"atoms": "Ge2–Si1", "group": "SiH₃", "length_ang": 2.401, "bond_order": 0.96, "charge": 0.41, "angle_from_the_leaving_atom": 69}, {"atoms": "Ge2–Si3", "group": "SiH₃", "length_ang": 2.398, "bond_order": 0.97, "charge": 0.43, "angle_from_the_leaving_atom": 71}, {"atoms": "Ge2–O5", "group": "O(N)", "length_ang": 1.865, "bond_order": 0.68, "charge": -0.62, "hydrogen_bonds_accepted": 0, "angle_from_the_leaving_atom": 164}, {"atoms": "Ge2–H13", "group": "H", "length_ang": 1.541, "bond_order": 0.94, "charge": -0.08, "angle_from_the_leaving_atom": 92}], "other_changing_bonds": [{"atoms": "Si4–H26", "length_ang": 1.773, "bond_order": 0.65}, {"atoms": "O9–H26", "length_ang": 1.343, "bond_order": 0.32}]}, "the products' complex"], "barrier_at_25_C_kJ_per_mol": {"ωB97M-V": 145.9, "PBE0-D3(BJ)": 149.7, "r²SCAN-D4": 142.7, "LC-ωPBE-D3(BJ)": 155.9, "ωB97M-V in C-PCM": 149.9}}, "net_reaction": {"about": "That bond's reaction with the neutral reagent, between separate molecules in the continuum with no explicit water, each at 1 mol/L but for water, which is pure. Against eight measured equilibria, ωB97M-V's net reactions are 28 kJ/mol (109%) too favourable for the four in which HF replaces a borate's OH, and 6 (47%) off on average for the rest.", "smiles": "NO + [SiH3][GeH]([SiH3])[SiH3] >> N[O][GeH]([SiH3])[SiH3] + [SiH4]", "free_energy_at_25_C_kJ_per_mol": {"ωB97M-V": 10.7, "PBE0-D3(BJ)": 27.6, "r²SCAN-D4": 14.3, "LC-ωPBE-D3(BJ)": 22.0, "CCSD(T)": 17.2, "ωB97M-V in C-PCM": 11.6}, "energy_without_thermal_terms_by_ωB97M-V_kJ_per_mol": 18.0}, "other_saddles_or_held_points": {"about": "These are the structures' own B3LYP-D4 energies, with no thermal terms, above the reactants' complex. None is on the paths above.", "list": [{"between": ["an adduct", "a side reaction's product"], "is_a_saddle": true, "energy_kJ_per_mol": 65.1, "changing_bonds_ang": ["Ge–O 2.36"]}]}, "starts_in_the_search": 8721, "series": ["Ge–SiH₃, with H or SiH₃ on the centre, in which what changes is the number of SiH₃ groups on the centre", "GeH–SiH₃, with SiH₃ or GeH₃ on the centre, in which what changes is the number of GeH₃ groups on the centre", "MH with three M′H₃ groups, one of which leaves, in which what changes is the elements M and M′", "GeH(SiH₃)₂–SiH₃ with each etchant"], "structures_ang": {"the separate cluster": ["Si 1.517 1.681 0.146", "Ge -0.335 0.299 -0.470", "Si 0.434 -1.801 -1.315", "Si -1.781 -0.033 1.405", "H 1.044 3.000 0.644", "H 2.298 1.022 1.225", "H 2.415 1.908 -1.017", "H -1.134 1.016 -1.584", "H 1.203 -2.516 -0.263", "H -0.711 -2.656 -1.726", "H 1.320 -1.600 -2.492", "H -2.950 -0.870 1.029", "H -2.279 1.270 1.921", "H -1.041 -0.719 2.496"], "the reactants' complex": ["Si -2.030 1.605 0.819", "Ge -1.821 -0.759 1.008", "Si -0.098 -1.326 2.565", "Si -1.444 -1.753 -1.126", "O 0.549 0.649 -0.384", "N 0.544 1.219 -1.694", "O 2.366 -1.161 -0.263", "O 1.866 2.328 1.069", "O 2.288 -0.384 -3.038", "H -1.970 2.068 -0.590", "H -1.022 2.326 1.635", "H -3.365 2.032 1.338", "H -3.140 -1.348 1.590", "H 0.964 -0.291 2.600", "H 0.530 -2.632 2.227", "H -0.668 -1.441 3.936", "H -0.118 -2.414 -1.205", "H -1.554 -0.755 -2.220", "H -2.469 -2.803 -1.392", "H 0.804 2.209 -1.600", "H -0.433 1.241 -2.009", "H 1.610 -0.460 -0.316", "H 1.916 -2.016 -0.200", "H 1.311 1.662 0.526", "H 1.219 2.804 1.609", "H 1.615 0.267 -2.659", "H 2.548 -0.865 -2.227"], "held point 1": ["Si -1.324 0.596 1.305", "Ge -0.733 -0.634 -0.666", "Si -1.329 0.339 -2.769", "Si 0.630 2.999 -1.106", "O -1.828 -2.157 -0.658", "N -1.545 -3.025 0.449", "O 2.295 -0.558 2.161", "O 2.823 0.577 -0.281", "O 0.585 -2.780 2.331", "H -0.151 1.171 2.006", "H -2.266 1.686 0.948", "H -2.025 -0.325 2.242", "H 0.696 -1.210 -0.632", "H -2.335 -0.539 -3.434", "H -0.151 0.447 -3.664", "H -1.941 1.677 -2.581", "H 0.568 3.538 -2.531", "H -0.690 3.575 -0.613", "H 1.540 4.080 -0.525", "H -2.419 -3.085 0.983", "H -1.413 -3.954 0.034", "H 1.863 0.139 2.678", "H 2.471 -0.140 1.281", "H 2.068 1.176 -0.546", "H 3.591 1.167 -0.222", "H -0.117 -2.775 1.634", "H 1.137 -1.984 2.174"], "intermediate 1": ["Si -2.374 0.227 -1.810", "Ge -1.268 -1.316 -0.341", "Si -1.005 -0.904 2.008", "Si -1.149 2.845 0.673", "O 0.498 -1.372 -0.955", "N 0.535 -1.763 -2.341", "O 2.464 -2.159 0.845", "O 3.108 0.510 1.528", "O 1.521 1.201 -0.571", "H -1.363 1.024 -2.544", "H -3.177 -0.547 -2.796", "H -3.293 1.118 -1.063", "H -1.776 -2.760 -0.581", "H -0.608 -2.180 2.661", "H -2.310 -0.476 2.567", "H 0.027 0.122 2.272", "H -2.052 3.852 -0.044", "H -2.260 2.137 1.444", "H -0.727 3.777 1.814", "H 1.135 -1.065 -2.793", "H 1.067 -2.639 -2.354", "H 1.781 -1.959 0.167", "H 2.758 -1.270 1.140", "H 2.556 0.848 0.773", "H 4.017 0.762 1.308", "H 0.708 1.694 -0.250", "H 1.186 0.295 -0.756"], "saddle 1": ["Si 1.193 -1.793 -1.236", "Ge -0.556 -0.373 -0.446", "Si -1.479 1.176 -2.017", "Si 0.102 3.901 0.385", "O -2.032 -1.616 -0.423", "N -1.798 -2.620 0.574", "O 0.397 -2.463 2.345", "O 2.082 -0.127 2.171", "O 1.350 1.132 -0.187", "H 0.650 -3.130 -1.608", "H 1.778 -1.188 -2.463", "H 2.286 -1.997 -0.255", "H -0.622 0.017 1.038", "H -2.461 0.482 -2.895", "H -0.410 1.745 -2.875", "H -2.186 2.290 -1.333", "H -1.199 3.873 1.155", "H 0.908 4.891 1.199", "H -0.279 4.742 -0.812", "H -2.637 -2.632 1.163", "H -1.798 -3.519 0.081", "H 0.936 -3.245 2.154", "H -0.364 -2.514 1.699", "H 1.488 -0.907 2.192", "H 1.878 0.324 1.316", "H 0.860 2.292 0.041", "H 1.916 1.263 -0.964"], "the products' complex": ["Si 2.347 1.254 0.948", "Ge 1.704 -0.657 -0.347", "Si 0.732 -2.598 0.666", "Si -1.634 0.782 1.866", "O -0.238 0.058 -0.662", "N -0.337 1.211 -1.479", "O -2.178 -1.410 -1.726", "O -2.973 1.402 -2.181", "O 3.549 -1.451 -0.204", "H 1.338 2.347 0.997", "H 2.615 0.827 2.349", "H 3.613 1.840 0.423", "H 1.907 -0.565 -1.881", "H 1.407 -2.852 1.970", "H 0.978 -3.793 -0.190", "H -0.729 -2.519 0.921", "H -0.344 0.169 2.252", "H -1.444 2.014 1.070", "H -2.321 1.182 3.130", "H 0.301 1.095 -2.278", "H 0.028 2.010 -0.945", "H -2.514 -0.186 1.178", "H -1.409 -0.941 -1.287", "H -3.443 1.682 -1.381", "H -1.997 1.398 -1.919", "H 3.777 -1.641 0.718", "H -2.731 -0.660 -2.009"], "saddle 2": ["Si -0.752 0.160 1.747", "Ge -0.737 -0.742 -0.478", "Si -2.227 0.243 -2.076", "Si -0.165 3.261 -0.528", "O -1.476 -2.445 -0.294", "N -0.624 -3.309 0.477", "O 2.079 -2.684 1.255", "O 2.868 -0.007 1.042", "O 2.293 1.428 -1.082", "H 0.191 1.290 1.915", "H -2.130 0.622 2.052", "H -0.394 -0.917 2.706", "H 0.667 -0.999 -1.058", "H -2.650 -0.803 -3.044", "H -1.537 1.329 -2.813", "H -3.430 0.789 -1.400", "H -0.605 4.174 -1.648", "H -1.462 2.580 -0.158", "H 0.019 4.222 0.623", "H -1.173 -3.568 1.304", "H -0.542 -4.165 -0.080", "H 1.142 -2.815 0.970", "H 2.268 -1.724 1.143", "H 2.626 0.548 0.226", "H 2.581 0.522 1.800", "H 1.220 2.203 -0.856", "H 1.950 0.807 -1.744"]}, "run_times": ["search by a learned potential (OrbMol-v2) plus a model of solvation (27 atoms): 735 s on 32 vCPUs (AMD EPYC).", "convergence of saddles, with the descents to their ends, by B3LYP-D4 in C-PCM water, in PySCF, 4 runs (27 atoms): 650 to 1,763 s each on 8 vCPUs (AMD EPYC).", "relaxation of the lowest candidates by B3LYP-D4 in C-PCM water, in PySCF, 3 runs (27 atoms): 429 to 1,114 s each on 8 vCPUs (AMD EPYC, Intel Xeon).", "vibrations by B3LYP-D4 in C-PCM water, in PySCF, 8 runs (14 to 27 atoms): 105 to 1,213 s each on 16 vCPUs (AMD EPYC, Intel Xeon).", "search by a learned potential (OrbMol-v2) plus a model of solvation, 3 runs (13 to 14 atoms): 23 to 217 s each on 16 vCPUs (AMD EPYC, Intel Xeon).", "relaxation of the lowest candidates by B3LYP-D4 in C-PCM water, in PySCF, 5 runs (5 to 14 atoms): 15 to 147 s each on 4 vCPUs (AMD EPYC).", "vibrations by B3LYP-D4 in C-PCM water, in PySCF, 3 runs (5 to 13 atoms): 13 to 181 s each on 4 vCPUs (AMD EPYC).", "search by a learned potential (OrbMol-v2) plus a model of solvation, 2 runs (5 atoms): 16 to 72 s each on 4 vCPUs (AMD EPYC).", "def2-TZVPD single points in PySCF, in four functionals in SMD water, and in ωB97M-V also in C-PCM and a vacuum, 11 runs (5 to 27 atoms): 28 to 1,128 s each on 4 vCPUs (AMD EPYC, Intel Xeon)."]}